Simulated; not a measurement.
{"formula": "Hf2ZnB2", "space_group": "Cmmm", "property": "plasma frequency and Fermi velocity", "method": {"name": "r²SCAN", "program": "The DFT code and BoltzTraP2 26.3.1", "known_error": "In our tests on 28 metals, its plasma frequencies missed the measured ones by 13% in the median and were mostly too high, most of all in the magnets Fe and FeSn, at 1.7 and 2.6 times the measured."}, "notes": ["BoltzTraP2 interpolated the bands from 528 irreducible k-points. The sums over the Fermi surface are at 300 K, without spin–orbit coupling. The plasma frequency is Drude's, unscreened. All electrons are taken to have one mean free path λ, which isn't calculated. Correlations that make electrons heavier are left out."], "structure": {"cell": {"a": 3.144, "b": 12.065, "c": 3.426}, "sites": [["Hf", "4i", 0, 0.1387, 0], ["Zn", "2c", 0.5, 0, 0.5], ["B", "4j", 0, 0.2845, 0.5]], "relaxed_in": "r²SCAN", "starting_structure": "a calculated one from the Open Quantum Materials Database"}, "values": {"plasma_frequency_eV": 3.98, "rms_fermi_velocity_1e5_m_per_s": 6.53, "resistivity_times_mean_free_path_1e-16_ohm_m2": 20.9, "lowest_plasma_frequency_eV": 3.68, "highest_plasma_frequency_eV": 4.22, "resistivity_times_mean_free_path_along_best_axis_1e-16_ohm_m2": 19.0, "resistivity_times_mean_free_path_along_worst_axis_1e-16_ohm_m2": 23.9}, "ground_state": {"method": "r²SCAN", "program": "dft", "energy_above_hull_meV_per_atom": 0, "magnetic_order": "none"}, "notes_on_the_results": {"notes": ["The plasma frequency is 4.22 eV along a, 4.03 along c and 3.68 along b, with a root mean square of 3.98. On their own k-mesh, these sums have 0.19 states per eV and atom at the Fermi level.", "The resistivity times λ is 19.0 × 10⁻¹⁶ Ω m² along c, 20.3 along a and 23.9 along b, with a harmonic mean of 20.9."]}, "run_times": {"this_property": ["r²SCAN single point with band energies, 3 runs (5 atoms, 720 k-points): from 12 s (bands at 192 k-points) to 16 s (bands at 528 k-points) on 4 vCPUs (AMD EPYC), summing to 43 s.", "BoltzTraP2, band interpolation and Boltzmann transport, 2 runs (5 atoms, 3 bands): 10 s (192 irreducible k-points) and 11 s (528 irreducible k-points) on 4 vCPUs (AMD EPYC).", "Together these used 4.3 vCPU-minutes."]}}